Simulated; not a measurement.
{"material": "amorphous SiO₂/largely crystalline HfO₂ with an oxide layer of 50% Li and 50% Nb", "family": "dipole layers between amorphous silica and largely crystalline hafnia", "design": {"dopant": "Li", "codopant": "Nb", "share": 50}, "added_cations_1e14_per_cm2": {"Li": 3.63, "Nb": 3.63}, "method": "Learned potentials made this structure. NEP89 quenched the two films, and PET-MAD relaxed them, and then, with every mass set to 25 u, melted the middle of the stack at 5000 K, held it at 3200 K for 4.5 ps, cooled it to 1400 K in 9 ps and then to 100 K, and relaxed it. r²SCAN at 500 eV (PAW, Γ point, dipole correction) then relaxed it for up to 12 steps, towards 0.12 eV/Å. Atoms tagged 0 stayed where the potentials put them, and those tagged 2 moved as one body. The undoped stacks' and crystalline oxides' values were calculated beforehand in the DFT code, with the same PAW files. A threshold shift is the vacuum step of a blank, which is the same stack with a layer of HfO₂, less this stack's.", "check_against_measurements": "This method missed its check: for six elements, differences between mean shifts were 0.32 V off, where 0.25 was allowed and predicting no change gives 0.44. That supports a large change's direction, and not its size. The other quantities are unchecked. No measured shift was compared for Li. No measured shift was compared for Nb.", "limits": "There is no silicon channel, gate metal or fixed charge, and the layer was put at the interface by hand. The potentials have no explicit long-range electrostatics. PET-MAD's energies favour large dipoles more than r²SCAN's do, so it probably exaggerates differences between layers. The slab's free faces can set its gap. The melt's height is fixed by an assumed volume for each oxide, which the added thickness mostly repeats.", "note": "This is one small glass. Its step scatters from glass to glass by 0.6 to 1.2 V, depending on the layer, so only the mean of many is a prediction. A state's shares are as the DFT code divides it among the atoms, and another division would give other shares.", "zero_of_the_shifts": "The blank only adds HfO₂ to HfO₂, which should shift nothing, yet its vacuum step lies 0.26 ± 0.05 V from that of the stack with no layer, for an unknown cause. So the zero of these shifts is unsure by about that much, and those from the blank were mostly more negative than the measured ones.", "threshold_shift_of_all_cells_V": {"mean": -0.575, "standard_error": 0.079, "cells": 125, "mean_from_the_stack_with_no_layer": -0.315}, "r2SCAN": {"vacuum_step_hafnia_less_silica_eV": -0.074, "slab_gap_eV": 3.77, "highest_filled_state_shares": {"O": 0.96, "Si": 0.0, "Hf": 0.04, "Nb": 0.0, "Li": 0.0}, "lowest_empty_state_shares": {"O": 0.31, "Si": 0.01, "Hf": 0.07, "Nb": 0.6, "Li": 0.01}, "threshold_shift_V": -1.854, "largest_force_left_eV_per_angstrom": 0.108, "dopants": {"Li": {"effective_coordination_number": 2.78, "oxygen_bond_angstrom": 1.907, "share_of_its_oxygens_on_Si": 0.64, "share_of_its_oxygens_on_Hf": 0.36}, "Nb": {"effective_coordination_number": 4.48, "oxygen_bond_angstrom": 1.904, "share_of_its_oxygens_on_Si": 0.3, "share_of_its_oxygens_on_Hf": 0.7}}, "Si_O_Si_bridges": 43, "oxygens_on_one_Si": 10, "O_O_bonds": 0}, "structure_from_the_learned_potentials": {"cell_angstrom": [10.5, 10.5, 29.0], "elements": "O O O O Si O O Si Si Si O O Si O O O O Si Si O O O O O Si Si O Si O O O O O Si Si Si O Si Si Si Si O O O O O O Si O O O O O O O O O O Si Si Si O O Si O O Si O O O Si O O O O O Hf O O Hf O O O O Hf O O O O O O O Hf O Hf O Hf O O Hf O O Hf Hf Hf Hf O Hf Hf O O Hf O O Hf O O O O O O Hf Hf O Hf O O O O O Hf Hf Hf O O Hf O Hf O O Hf O O O O O Nb O O Nb Nb O Li O Li Li O O O O O O Li Nb", "tags": "10110100000110001001000101100101011111111000110110010101111011101001000121111222212212211111221112221112111221121212212121112112121222221221122211111111111111111111", "positions_angstrom": [[2.072, 2.965, 14.456], [8.428, 9.501, 7.578], [1.061, 2.937, 9.822], [3.233, 5.883, 17.606], [6.46, 1.243, 6.102], [6.857, 9.658, 14.714], [7.334, 5.438, 5.819], [0.918, 10.482, 6.616], [5.293, 10.36, 8.347], [8.407, 6.592, 6.277], [3.147, 2.494, 6.185], [7.445, 6.346, 11.281], [6.796, 7.814, 11.069], [2.041, 4.934, 6.155], [6.105, 4.55, 8.069], [6.341, 0.931, 7.694], [5.016, 10.472, 9.966], [0.314, 2.493, 8.429], [7.405, 8.448, 8.274], [3.124, 7.738, 8.932], [0.814, 1.424, 7.338], [8.409, 8.034, 5.447], [5.873, 8.886, 7.885], [4.48, 5.431, 10.017], [0.693, 5.272, 7.023], [4.49, 0.396, 11.472], [5.511, 1.496, 12.1], [3.574, 0.929, 6.23], [9.287, 2.164, 8.822], [5.26, 2.862, 9.977], [3.861, 0.274, 7.706], [2.923, 0.946, 11.677], [2.281, 0.068, 5.718], [1.514, 7.824, 8.608], [1.818, 4.382, 13.723], [8.156, 4.96, 11.765], [7.053, 3.774, 11.66], [1.281, 7.71, 11.51], [9.059, 1.399, 10.269], [7.914, 9.328, 13.466], [2.581, 10.163, 12.688], [7.872, 6.982, 7.769], [10.147, 10.115, 5.668], [5.003, 0.852, 5.432], [4.151, 9.645, 12.526], [0.636, 7.911, 9.984], [0.218, 3.897, 7.688], [6.373, 2.434, 11.097], [1.37, 4.038, 12.177], [9.927, 5.966, 6.252], [1.153, 6.205, 8.25], [5.242, 7.735, 10.621], [7.592, 0.254, 5.442], [2.728, 6.973, 11.333], [3.555, 4.084, 8.196], [6.932, 8.909, 12.227], [3.083, 5.359, 14.034], [7.466, 1.465, 10.462], [0.248, 3.499, 11.149], [6.264, 4.364, 6.437], [3.9, 6.931, 10.205], [9.704, 10.481, 10.309], [9.559, 4.657, 10.953], [4.898, 4.13, 9.109], [9.822, 2.206, 11.535], [6.743, 2.852, 5.987], [3.355, 4.049, 6.57], [8.478, 5.123, 13.344], [0.94, 9.397, 7.82], [4.732, 4.597, 5.882], [8.635, 9.6, 5.969], [7.662, 8.482, 9.842], [4.593, 9.509, 21.753], [6.032, 0.315, 19.615], [0.567, 5.8, 17.801], [7.891, 8.347, 17.326], [9.698, 4.354, 18.452], [7.362, 0.763, 23.512], [2.064, 9.508, 21.546], [0.822, 2.51, 23.135], [7.362, 7.766, 23.524], [3.176, 0.687, 16.16], [7.362, 4.258, 23.519], [4.919, 4.264, 23.561], [4.493, 9.478, 19.219], [4.918, 7.758, 23.564], [4.598, 2.512, 21.748], [8.584, 7.788, 19.953], [8.621, 0.816, 19.968], [8.503, 5.946, 18.097], [3.291, 4.266, 19.824], [3.261, 8.112, 15.409], [6.067, 2.51, 23.141], [9.84, 9.509, 21.756], [3.877, 6.159, 15.677], [2.983, 2.805, 17.748], [7.166, 2.153, 19.35], [4.92, 0.762, 23.564], [7.313, 6.018, 21.563], [6.066, 9.509, 23.144], [0.572, 5.066, 14.48], [3.297, 7.895, 19.929], [9.717, 1.013, 17.884], [0.817, 6.01, 23.137], [1.85, 2.648, 19.447], [1.374, 9.543, 19.56], [8.523, 2.751, 17.95], [3.479, 7.76, 22.032], [6.062, 6.011, 23.144], [8.274, 4.246, 19.969], [4.805, 4.422, 16.217], [8.726, 7.762, 22.046], [0.699, 0.976, 19.408], [7.312, 9.511, 21.559], [7.183, 6.306, 19.527], [4.596, 6.012, 21.744], [10.174, 4.264, 23.566], [5.699, 7.078, 15.768], [2.115, 7.763, 23.51], [3.243, 0.527, 19.907], [9.842, 6.014, 21.751], [1.99, 6.046, 19.289], [9.896, 7.519, 17.663], [1.86, 10.264, 14.123], [3.482, 4.261, 22.029], [5.169, 9.644, 17.246], [0.719, 4.296, 19.817], [2.069, 2.512, 21.546], [6.078, 8.103, 19.337], [2.115, 4.257, 23.504], [7.686, 9.544, 19.258], [3.484, 0.76, 22.03], [8.73, 4.262, 22.044], [10.175, 0.762, 23.564], [9.845, 2.514, 21.752], [0.82, 9.508, 23.136], [0.354, 7.012, 12.583], [8.732, 0.761, 22.041], [2.115, 0.758, 23.5], [5.571, 2.565, 18.198], [1.841, 2.12, 16.175], [2.066, 6.016, 21.551], [10.173, 7.758, 23.568], [7.317, 2.516, 21.558], [9.02, 10.436, 13.327], [2.566, 9.387, 17.95], [9.687, 6.364, 14.122], [1.486, 9.277, 11.883], [9.388, 6.533, 15.871], [6.422, 8.702, 16.25], [2.186, 9.446, 16.009], [0.401, 0.686, 16.235], [4.842, 1.125, 17.019], [0.737, 7.631, 19.411], [9.727, 9.096, 9.344], [10.3, 10.332, 14.641], [0.591, 8.498, 16.212], [8.623, 7.932, 13.848], [0.5, 2.834, 17.667], [9.959, 9.522, 18.475], [7.779, 0.402, 17.68], [5.673, 5.188, 18.958], [10.292, 0.023, 12.009], [4.503, 4.124, 18.014]]}, "structure_after_r2SCAN": {"cell_angstrom": [10.5, 10.5, 29.0], "elements": "O O O O Si O O Si Si Si O O Si O O O O Si Si O O O O O Si Si O Si O O O O O Si Si Si O Si Si Si Si O O O O O O Si O O O O O O O O O O Si Si Si O O Si O O Si O O O Si O O O O O Hf O O Hf O O O O Hf O O O O O O O Hf O Hf O Hf O O Hf O O Hf Hf Hf Hf O Hf Hf O O Hf O O Hf O O O O O O Hf Hf O Hf O O O O O Hf Hf Hf O O Hf O Hf O O Hf O O O O O Nb O O Nb Nb O Li O Li Li O O O O O O Li Nb", "tags": "10110100000110001001000101100101011111111000110110010101111011101001000121111222212212211111221112221112111221121212212121112112121222221221122211111111111111111111", "positions_angstrom": [[2.053, 2.763, 14.523], [8.428, 9.501, 7.578], [1.121, 2.862, 9.792], [3.677, 5.461, 17.559], [6.46, 1.243, 6.102], [6.958, 9.652, 14.748], [7.334, 5.438, 5.819], [0.918, 10.482, 6.616], [5.293, 10.36, 8.347], [8.407, 6.592, 6.277], [3.147, 2.494, 6.185], [7.579, 6.257, 11.17], [6.88, 7.713, 11.082], [2.041, 4.934, 6.155], [6.105, 4.55, 8.069], [6.341, 0.931, 7.694], [5.05, 10.492, 9.961], [0.314, 2.493, 8.429], [7.405, 8.448, 8.274], [3.129, 7.733, 8.986], [0.814, 1.424, 7.338], [8.409, 8.034, 5.447], [5.873, 8.886, 7.885], [4.469, 5.414, 10.03], [0.693, 5.272, 7.023], [4.588, 0.403, 11.489], [5.612, 1.501, 12.104], [3.574, 0.929, 6.23], [9.287, 2.164, 8.822], [5.326, 2.881, 9.983], [3.861, 0.274, 7.706], [3.043, 0.944, 11.802], [2.281, 0.068, 5.718], [1.521, 7.827, 8.617], [2.039, 4.157, 13.703], [8.315, 4.92, 11.738], [7.215, 3.73, 11.623], [1.297, 7.746, 11.506], [9.099, 1.358, 10.25], [8.056, 9.18, 13.602], [2.738, 10.051, 12.668], [7.872, 6.982, 7.769], [10.147, 10.115, 5.668], [5.003, 0.852, 5.432], [4.31, 9.574, 12.445], [0.631, 7.872, 9.986], [0.218, 3.897, 7.688], [6.458, 2.428, 11.078], [1.569, 3.794, 12.161], [9.927, 5.966, 6.252], [1.153, 6.205, 8.25], [5.303, 7.666, 10.676], [7.592, 0.254, 5.442], [2.72, 6.933, 11.373], [3.555, 4.084, 8.196], [7.162, 8.662, 12.328], [3.418, 4.946, 14.025], [7.507, 1.406, 10.45], [0.374, 3.394, 11.162], [6.264, 4.364, 6.437], [3.915, 6.918, 10.255], [9.763, 10.453, 10.266], [9.743, 4.607, 10.977], [4.898, 4.13, 9.109], [9.881, 2.14, 11.521], [6.743, 2.852, 5.987], [3.355, 4.049, 6.57], [8.625, 5.128, 13.311], [0.94, 9.397, 7.82], [4.732, 4.597, 5.882], [8.635, 9.6, 5.969], [7.663, 8.474, 9.845], [5.02, 9.043, 21.716], [6.411, -0.179, 19.589], [0.971, 5.372, 17.77], [8.27, 7.935, 17.312], [10.086, 3.916, 18.437], [7.788, 0.297, 23.476], [2.491, 9.041, 21.51], [1.248, 2.043, 23.098], [7.788, 7.299, 23.488], [3.512, 0.271, 16.066], [7.788, 3.792, 23.482], [5.345, 3.797, 23.525], [4.899, 8.984, 19.149], [5.345, 7.291, 23.527], [5.024, 2.045, 21.711], [9.014, 7.308, 19.893], [9.011, 0.352, 19.943], [8.89, 5.497, 18.061], [3.718, 3.804, 19.77], [3.556, 7.675, 15.374], [6.493, 2.044, 23.105], [10.267, 9.043, 21.719], [4.296, 5.751, 15.642], [3.327, 2.42, 17.666], [7.495, 1.616, 19.257], [5.346, 0.296, 23.527], [7.74, 5.552, 21.527], [6.492, 9.043, 23.108], [0.859, 5.111, 14.227], [3.71, 7.418, 19.874], [10.102, 0.579, 17.915], [1.243, 5.544, 23.101], [2.249, 2.228, 19.415], [1.779, 9.114, 19.55], [8.903, 2.311, 17.956], [3.905, 7.294, 21.996], [6.488, 5.544, 23.108], [8.737, 3.861, 19.959], [5.238, 4.016, 16.14], [9.152, 7.295, 22.01], [1.102, 0.549, 19.414], [7.738, 9.045, 21.523], [7.578, 5.817, 19.505], [5.022, 5.546, 21.708], [10.601, 3.797, 23.529], [6.082, 6.722, 15.606], [2.542, 7.297, 23.474], [3.644, 0.017, 19.857], [10.268, 5.547, 21.715], [2.412, 5.611, 19.25], [10.272, 7.087, 17.708], [2.07, 9.916, 14.11], [3.908, 3.795, 21.993], [5.608, 9.106, 17.191], [1.139, 3.861, 19.783], [2.495, 2.046, 21.51], [6.478, 7.611, 19.339], [2.542, 3.791, 23.467], [8.075, 9.061, 19.245], [3.91, 0.294, 21.993], [9.156, 3.796, 22.008], [10.602, 0.295, 23.528], [10.271, 2.047, 21.715], [1.247, 9.041, 23.1], [0.275, 7.233, 12.596], [9.159, 0.295, 22.005], [2.542, 0.292, 23.464], [5.914, 2.031, 18.064], [2.158, 1.703, 16.143], [2.492, 5.55, 21.514], [10.599, 7.292, 23.532], [7.744, 2.05, 21.521], [9.267, 10.145, 13.337], [2.922, 8.935, 17.888], [9.865, 6.279, 14.174], [1.642, 9.315, 11.724], [9.665, 6.104, 15.905], [6.893, 8.304, 16.109], [2.498, 9.019, 15.988], [0.768, 0.234, 16.247], [5.33, 0.581, 16.73], [1.158, 7.192, 19.4], [9.643, 8.955, 9.5], [10.595, 9.938, 14.635], [0.885, 8.062, 16.143], [8.581, 7.841, 14.385], [0.87, 2.374, 17.662], [10.356, 9.086, 18.469], [8.136, -0.004, 17.708], [6.138, 4.602, 18.93], [10.41, 0.022, 11.968], [4.916, 3.642, 17.926]]}, "run_times": ["melt and quench of 2 cells with the learned potential PET-MAD, 64 runs (164 atoms): 2,127 to 5,883 s each on 4 vCPUs (AMD EPYC, Intel Xeon).", "r²SCAN relaxation, 125 runs (164 atoms): 100 to 627 s each on 16 vCPUs (AMD EPYC, Intel Xeon).", "HSE06 single point, 4 runs (164 atoms): 667 to 823 s each on 16 vCPUs (AMD EPYC, Intel Xeon)."]}